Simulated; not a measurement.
{"formula": "Fe2Al3Si", "space_group": "Fd-3m", "property": "thermal expansion", "method": {"name": "the quasi-harmonic approximation to first order (Grüneisen's relation), by finite displacements in r²SCAN", "program": "The DFT code for the forces and stresses, with our own scripts for the phonons and their sums", "known_error": "In our test of r²SCAN on 24 metals, mostly elements, the mean coefficient near 300 K was typically 10% from the measured one, and nine in ten were within 27%."}, "notes": ["The phonons are frozen waves at one special wavevector, in a supercell of 48 atoms, with the crystal pulled and pushed by up to 0.8%.", "The modes and the stiffness are kept as at 0 K, so above 300 K a real crystal's coefficient usually rises further than these do.", "The full quasi-harmonic approximation, which lets the crystal soften as it swells, is no surer than the first order. Here the full approximation takes each frequency as a straight line in the strain. In our test on seven cubic crystals, a fifth to a third of its rise over the first-order value came from that simplification.", "In our test, a finer set of wavevectors typically moved the Grüneisen parameter of a group of modes by under 0.1, but by up to 0.4, and its mean frequency by up to 6%.", "The listed modes are at the volume of 0 K, and their Grüneisen parameters are for pressure from all sides. A single mode's is less sure than a group's, above all at a low frequency.", "Left out are defects, melting and other changes of phase, and any anharmonicity beyond the modes' shift with strain.", "The spins are held in their order of 0 K at every temperature, so the change of volume as that order is lost, as in Invar, is left out too, as is their heat capacity.", "In our test of r²SCAN on magnetic metals, the mean coefficient was 1% too high for Fe, 18% too high for Co, 19% too low for Ni (against values from memory), and 2.4 times the measured one for Cr, which is near its Néel point.", "A mean coefficient is over the directions, and at one temperature unless a range is named. The bulk moduli are Reuss's bound. Those at 0 and 300 K are the static lattice's at those temperatures' volumes, so they have only the softening that comes from swelling. The modes are grouped by frequency, and their Grüneisen parameters are weighted by heat capacity. Those, the thermal pressures and any compliances are at the volume of 0 K with zero-point motion, and the mean coefficient is the thermal pressure over three times the modulus there.", "The remaining notes are on the crystal's structure and ground state.", "r²SCAN puts the magnetic metals Cr, Fe and Co too low in energy beside many of their compounds, so one that has been made can seem unstable, most of all where that element is among its competing phases.", "r²SCAN can give a metal moments that are too large, or that the real one lacks, and can choose the wrong order."], "values": {"mean_linear_expansion_at_300_K_1e-6_per_K": 11.1, "mean_linear_expansion_by_temperature_1e-6_per_K": {"100 K": 4.7, "200 K": 9.5, "300 K": 11.1, "400 K": 11.7, "500 K": 12.0, "700 K": 12.2, "1000 K": 12.1, "1300 K": 12.0}, "mean_linear_expansion_from_300_to_1000_K_1e-6_per_K": 12.0, "fully_quasi_harmonic_expansion_at_300_K_1e-6_per_K": 11.7, "electrons_part_of_expansion_1e-6_per_K": -0.2, "mean_gruneisen_parameter_at_300_K": 1.52, "mean_frequency_by_third_of_the_modes_cm-1": {"lowest": 179, "middle": 254, "highest": 355}, "gruneisen_parameter_by_third_of_the_modes": {"lowest": 1.6, "middle": 1.5, "highest": 1.7}, "part_of_mean_expansion_by_third_of_the_modes_1e-6_per_K": {"lowest": 4.1, "middle": 3.5, "highest": 3.6}, "thermal_pressure_at_300_K_MPa_per_K": 4.3, "zero_point_swelling_percent_of_volume": 0.73, "volume_at_300_K_Å3_per_atom": 13.03, "density_at_300_K_g_per_cm3": 4.69, "static_bulk_modulus_GPa": 135, "bulk_modulus_at_0_K_GPa": 130, "bulk_modulus_at_300_K_GPa": 127, "heat_capacity_at_constant_pressure_at_300_K_J_per_K_mol_atoms": 22.4, "specific_heat_at_300_K_J_per_g_K": 0.609, "electrons_part_of_heat_capacity_J_per_K_mol_atoms": 0.4, "calculated_wavevectors": [{"at": "X", "modes_as_cm-1_and_gruneisen_parameter": [[114, 1.6], [114, 1.6], [118, 1.3], [118, 1.3], [155, 1.7], [155, 1.7], [161, 1.6], [161, 1.6], [178, 1.92], [178, 1.92], [178, 1.56], [178, 1.56], [191, 1.95], [191, 1.95], [193, 1.55], [193, 1.55], [207, 1.71], [207, 1.71], [213, 1.38], [213, 1.38], [215, 1.51], [215, 1.51], [223, 1.5], [223, 1.5], [230, 1.47], [230, 1.47], [236, 1.05], [236, 1.05], [236, 1.58], [236, 1.58], [239, 1.51], [239, 1.51], [244, 1.65], [244, 1.65], [247, 1.18], [247, 1.18], [257, 1.18], [257, 1.18], [258, 1.43], [258, 1.43], [264, 1.24], [264, 1.24], [272, 1.57], [272, 1.57], [274, 1.84], [274, 1.84], [292, 1.85], [292, 1.85], [293, 1.71], [293, 1.71], [301, 1.57], [301, 1.57], [312, 1.61], [312, 1.61], [328, 1.67], [328, 1.67], [338, 1.65], [338, 1.65], [355, 1.7], [355, 1.7], [374, 1.61], [374, 1.61], [375, 1.59], [375, 1.59], [381, 1.54], [381, 1.54], [386, 1.8], [386, 1.8], [404, 1.82], [404, 1.82], [412, 1.75], [412, 1.75]]}]}, "structure": {"origin_choice": 2, "cell": {"a": 10.727}, "sites": [["Fe", "32e", 0.2148, 0.2148, 0.2148], ["Al", "48f", 0.4232, 0.125, 0.125], ["Si", "16c", 0, 0, 0]], "relaxed_in": "r²SCAN", "starting_structure": "a calculated one from the Materials Project"}, "ground_state": {"method": "r²SCAN", "program": "dft", "energy_above_hull_meV_per_atom": 8, "magnetic_order": "antiferromagnetic"}, "notes_on_the_results": {"notes": ["The wavevectors were chosen by the learned potential PET-OMat, which gives 9.9 × 10⁻⁶/K for the mean coefficient at 300 K, on a structure that the potential relaxed and DFT didn't. In our tests on smaller cells such a set typically missed a denser one's mean coefficient by 1%, and one time in ten by 4%.", "No mode at these wavevectors has a negative Grüneisen parameter.", "In DFT the crystal has no imaginary mode at the wavevectors that were calculated for these numbers, near the volume that zero-point motion gives it. The electrons are smeared by 0.25 eV, which can hide an instability that comes from states near the Fermi level. The crystal is stable throughout the zone in the learned potential PET-OMat, on a structure that the potential relaxed and DFT didn't.", "A separate calculation of its harmonic spectrum, by frozen waves, found no imaginary mode at its own wavevectors."]}, "run_times": {"this_property": ["The learned potential PET-OMat, relaxation, and quasi-harmonic phonons in supercells (24-atom unit cell): 2.1 min on 4 vCPUs (AMD EPYC).", "r²SCAN single point, 10 runs (24 atoms, 5×5×5 k-mesh, spin-polarised): 51 to 72 s each on 4 vCPUs (AMD EPYC), summing to 10 min.", "r²SCAN single point, 12 runs (48 atoms, 54 k-points, spin-polarised): 1.9 to 4.8 min each on 16 vCPUs, summing to 30 min.", "Together these used 8.8 vCPU-hours."]}}